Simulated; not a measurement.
{"formula": "TiGa3", "space_group": "I4/mmm", "property": "relaxed structure and formation energy", "method": {"name": "r²SCAN", "program": "dft", "known_error": "On alloys and other crystals with few anions or none in our tests, it missed measured formation enthalpies by 0.05 eV per atom and volumes by 1.5% on average. Its competing phases and elements may have used any of our builds. Put on one zero, their energies agreed within 0.13 meV per atom in nine of ten, but about one magnetic run in fifty ended in another state."}, "notes": ["A learned potential took the relaxation's first steps, and DFT finished it. No distortion of lower symmetry was looked for, except any that an order of spins or orbitals brings, so the crystal may be unstable against one.", "The hull is built from a list of measured and predicted phases of these elements, in the same method. Most of those were relaxed by a learned potential and then loosely by DFT, which in a few left the potential's cell as it was.", "In our tests the cohesive energies of 22 transition metals missed by 0.4 eV per atom on average, and a compound carries its elements' errors in proportion.", "The states at the Fermi level are averaged over about 0.1 eV.", "A label such as Ga1 counts that element's sites, in the structure's order.", "A crystal with this formula and space group has been made, but this one began from another, predicted structure, and needn't have the same arrangement of atoms.", "The formation energy is relative to ω-Ti (lower in r²SCAN than its usual form) and α-Ga."], "values": {"formation_energy_eV_per_atom": -0.392, "energy_above_hull_meV_per_atom": 5, "cohesive_energy_eV_per_atom": 3.69, "band_gap_eV": 0.0, "states_at_fermi_level_per_eV_per_atom": 0.27, "unenhanced_sommerfeld_coefficient_mJ_per_K2_per_mol_of_atoms": 0.63, "density_g_per_cm3": 6.95, "volume_Å3_per_atom": 15.36, "magnetic_order": "none", "dimensions_of_bonding": 3, "is_polar": false, "nearest_neighbours_Å": {"Ga–Ga": 2.7, "Ti–Ga": 2.7}, "neighbours": {"Ti": "12 Ga (4 at 2.70, 4 at 2.77 and 4 at 2.92 Å) [cuboctahedron]", "Ga1": "8 Ga (4 at 2.70 and 4 at 2.82 Å) and 4 Ti at 2.77 Å [cuboctahedron]", "Ga2": "8 Ga (4 at 2.70 and 4 at 2.86 Å) and 4 Ti at 2.92 Å [cuboctahedron]", "Ga3": "4 Ti at 2.70 Å and 8 Ga (4 at 2.82 and 4 at 2.86 Å) [cuboctahedron]"}, "shortest_distances_of_other_pairs_Å": {"Ti–Ti": 3.82}, "lowest_mixture_of_other_formulas": [{"formula": "TiGa2", "space_group": "I4_1/amd", "share_of_atoms": 0.75, "formation_energy_eV_per_atom": -0.483, "structure_is_from": "the Materials Project"}, {"formula": "Ga", "share_of_atoms": 0.25}], "energy_above_that_mixture_meV_per_atom": -30}, "measured": ["Measured on TiGa3 (tetragonal, I4/mmm): Sommerfeld coefficient 0.9 mJ/(K²·mol of atoms).", "Measured on TiGa3 (tetragonal, I4/mmm): band gap 0 eV (a metal, no gap)."], "structure": {"cell": {"a": 3.82, "c": 16.843}, "sites": [["Ti", "4e", 0, 0, 0.1189], ["Ga", "4c", 0, 0.5, 0], ["Ga", "4d", 0, 0.5, 0.25], ["Ga", "4e", 0, 0, 0.3768]], "relaxed_in": "r²SCAN", "before_relaxation": {"source": "a guess, made by putting other elements into another crystal's structure, and relaxing or resizing it with learned potentials", "space_group": "I4/mmm", "cell": {"a": 3.827, "c": 16.799}, "sites": [["Ti", "4e", 0, 0, 0.1189], ["Ga", "4c", 0, 0.5, 0], ["Ga", "4d", 0, 0.5, 0.25], ["Ga", "4e", 0, 0, 0.3763]]}}, "notes_on_the_results": {"notes": ["The crystal lies 5 meV per atom above another structure of this formula, a measured one (COD 1533859) in space group I4/mmm too but with its atoms arranged differently. That structure has a formation energy of −0.397 eV per atom and 15.5 Å³ per atom, and is listed with 4 atoms in its primitive cell. On its own mesh of k-points, that structure's gap is zero in r²SCAN.", "The relaxed crystal is itself among the listed phases.", "No lower state came from starting with parallel or opposed spins."]}, "run_times": {"relaxation_and_ground_state": ["The learned potential PET-MAD, first guess at the structure, which DFT may not use (8 atoms): 9 s on 4 vCPUs (AMD EPYC).", "r²SCAN single point, 10 runs: from 3 s (8 atoms, 243 k-points, light settings) to 15 s (16 atoms, 196 k-points, spin-polarised, light settings) on 4 vCPUs (AMD EPYC), summing to 60 s.", "r²SCAN single point, 2 runs (16 atoms, 200 k-points, spin-polarised, light settings): 9 to 13 s each on 16 vCPUs (Intel Xeon).", "r²SCAN relaxation (8 atoms, 400 k-points, 5 steps): 8 s on 4 vCPUs (AMD EPYC).", "r²SCAN single point with band energies (8 atoms, 400 k-points, bands at 172 k-points): 10 s on 4 vCPUs (AMD EPYC).", "Together these used 12 vCPU-minutes."]}}